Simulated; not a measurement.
{"material": "amorphous HfSiO₄", "defect": "interstitial C", "method": "These results are calculated by density functional theory, in the hybrid HSE06 unless a key names another functional. The film is modelled by 6 periodic cells, with no surface, which were chosen from 8 for a low energy, a wide gap and few dangling bonds. First the learned potential PET-MAD-S 1.6 quenched them from the melt at about 70 K/ps, with springs to keep hot anions from pairing. r²SCAN then aged each by keeping whichever of over 100 local disturbances lowered it, and r²SCAN+rVV10 relaxed it to zero stress. Plain r²SCAN then relaxed its atoms once more. Each site is a random hollow of a cell. The film only relaxes about the defect, and isn't melted or annealed with it, so an impurity that was there during growth may be bonded otherwise. The search can move the defect by a bond or more, and to another place at each charge. Our plane-wave PAW DFT code relaxed each charge at fixed volume and spin, first in r²SCAN (500 eV) from distorted starts and from the neighbouring charges' structures, and then in HSE06 (450 eV) from the best of those, at Γ. Spin–orbit coupling and zero-point motion are left out. Charged cells have Kumagai and Oba's correction, and vertical levels that of Gake et al., both in our own code, with the film's dielectric constants from perturbation theory in r²SCAN, at Γ in one to three of its cells.", "known_error": "In our tests, mostly on vacancies, H and main-group guests in oxides and nitrides, a site's thermodynamic level in HSE06 moved by 0.05 eV in VASP at the same structures (root mean square), by 0.2 in a cell four times as large, and by 0.2 with 60% more starts, which moved a mean of six sites by 0.1. Most hardly moved, and a few by 1 eV or more. Those starts moved HSE06's vertical levels by 0.4 eV, and formation energies in both HSE06 and r²SCAN by 0.2, apart from two sites in Si₃N₄. Where we compared them, HSE06's gaps of such cells lay from about 1.5 eV under measured ones (SiO₂ and AlN) to about 1 over (Nb₂O₅), so whether a level near an edge is in a real film's gap isn't settled.", "check_against_measurements": "In HSE06, eleven vertical levels in amorphous oxides were 0.9 eV from measured absorption, photoemission and detrapping energies (root mean square), which misses our bar of 0.6, though an absorption also has the attraction that these leave out. The error in a change was 1.2 eV, against 2.1 for predicting none. HSE06's thermodynamic levels in two silicate glasses failed against redox potentials in melts: under 80% of pairs were in order, and changes were worse than predicting none. A melt compensates each charge and these cells don't, and the errors follow the defect's charge, by about 1 eV for each unit.", "definitions": "A level is the Fermi level at which two relaxed charges are equal in energy, whatever barrier lies between them. A vertical level keeps the atoms of its first charge, and has no attraction between electron and hole. Each method's edges are its own highest filled and lowest empty levels of the same cell with nothing added. They can be tail states, and they and the film's own traps can lie on the miscoordinated atoms that a fast quench leaves. U is the level at which a charge gains an electron less that at which it loses one. It is given only at sites where every carrier is on or beside the defect, and the spin on the C changes in both steps with no bond between anions made or broken, so its mean needn't be the difference of the mean levels. A carrier counts as spread if under about half of it lies in a sphere of 15 atoms' volume. So small a cell can't hold a shallow, hydrogen-like state. A state with no unpaired electron is spin-restricted. Each method has its own state of each charge, which is the lowest that it found, except that one with a spread carrier has to be 0.7 eV lower to count, and one with a carrier trapped elsewhere 0.5 eV. Charges that weren't tried can be lower, as the film itself can trap further carriers. A bond is any contact within 0.45 Å of the covalent radii's sum that no third atom bridges at over 80°. Formation energies have the Fermi level at the method's own valence edge, and exchange atoms with graphite. They leave out what the glass itself gained, where undoing the defect shows a gain. If the C held all the change, its formal valence would be the charge. An atom's spin or share is that in its Voronoi cell.", "charges_tried": ["+3", "+2", "+1", "0", "−1", "−2", "−3"], "charges_left_out_as_too_large_for_the_cell": ["+4", "−4"], "site": "6 of 6", "place_angstrom": [3.58, 9.49, 0.17], "the_host_cells_atoms_by_number_of_bonds_in_r2scan": {"Hf": {"5": 3, "6": 12, "7": 3}, "O": {"2": 36, "3": 36}, "Si": {"4": 18}}, "structure_before_relaxing_made_from_the_r2scan_host": {"lattice_angstrom": [[11.503, -0.005, 0.246], [-0.005, 11.708, -0.087], [0.246, -0.087, 11.244]], "positions_angstrom": {"Hf1": [4.73, 9.12, 5.4], "Hf2": [11.22, 11.03, 1.56], "Hf3": [3.26, 10.63, 8.06], "Hf4": [6.1, 2.56, 10.02], "Hf5": [11.15, 4.14, 5.41], "Hf6": [0.31, 0.24, 9.45], "Hf7": [7.0, 9.18, 3.42], "Hf8": [7.96, 3.81, 1.02], "Hf9": [5.01, 0.48, 4.88], "Hf10": [8.44, 10.36, 5.98], "Hf11": [10.75, 2.57, 1.66], "Hf12": [3.76, 6.9, 3.51], "Hf13": [0.2, 5.58, 2.58], "Hf14": [6.19, 4.19, 4.73], "Hf15": [1.15, 3.53, 7.86], "Hf16": [9.31, 4.44, 9.1], "Hf17": [8.78, 1.14, 3.91], "Hf18": [2.84, 3.65, 4.81], "O19": [5.08, 11.12, 8.54], "O20": [7.39, 2.62, 5.31], "O21": [8.07, 10.08, 10.47], "O22": [9.92, 3.2, 11.4], "O23": [4.56, 1.51, 2.3], "O24": [4.51, 2.45, 4.93], "O25": [8.38, 10.76, 4.04], "O26": [1.13, 10.72, 4.95], "O27": [1.14, 11.14, 7.56], "O28": [5.47, 7.88, 3.83], "O29": [8.85, 7.53, 6.06], "O30": [4.18, 7.17, 1.52], "O31": [2.45, 2.82, 10.64], "O32": [10.13, 10.99, 9.15], "O33": [10.37, 10.15, 6.42], "O34": [10.85, 6.95, 7.58], "O35": [1.98, 6.53, 2.33], "O36": [0.61, 4.25, 0.92], "O37": [5.68, 4.45, 6.58], "O38": [0.27, 2.0, 8.65], "O39": [9.81, 2.66, 5.28], "O40": [4.0, 8.75, 7.37], "O41": [4.64, 1.43, 10.72], "O42": [2.02, 6.72, 7.61], "O43": [6.63, 2.12, 0.71], "O44": [2.31, 2.56, 3.18], "O45": [0.53, 8.11, 9.31], "O46": [8.84, 2.58, 2.45], "O47": [6.76, 9.24, 5.72], "O48": [8.51, 5.93, 8.13], "O49": [2.34, 0.88, 1.07], "O50": [6.34, 3.58, 2.67], "O51": [1.36, 5.11, 4.4], "O52": [9.48, 10.23, 1.32], "O53": [10.56, 0.79, 2.93], "O54": [6.78, 1.02, 3.3], "O55": [6.97, 9.44, 1.51], "O56": [10.72, 6.71, 1.57], "O57": [3.85, 10.98, 6.02], "O58": [3.78, 7.14, 5.62], "O59": [7.65, 5.52, 4.67], "O60": [10.01, 5.72, 10.44], "O61": [7.64, 3.94, 10.27], "O62": [2.98, 5.41, 11.24], "O63": [4.44, 6.16, 8.07], "O64": [8.8, 0.68, 6.1], "O65": [1.87, 8.01, 0.22], "O66": [6.29, 0.24, 6.39], "O67": [1.07, 8.8, 6.71], "O68": [2.98, 0.01, 3.55], "O69": [2.47, 0.39, 9.62], "O70": [3.12, 4.03, 7.05], "O71": [11.27, 0.98, 0.4], "O72": [0.74, 10.19, 10.8], "O73": [3.01, 9.03, 3.99], "O74": [6.84, 1.36, 8.74], "O75": [4.89, 3.74, 9.03], "O76": [7.73, 10.74, 7.99], "O77": [4.26, 5.01, 4.05], "O78": [1.16, 2.95, 5.82], "O79": [8.34, 5.67, 1.42], "O80": [8.46, 7.83, 3.58], "O81": [10.28, 5.95, 4.47], "O82": [1.17, 4.69, 9.47], "O83": [10.96, 4.36, 7.49], "O84": [5.42, 10.47, 3.91], "O85": [8.8, 7.98, 0.19], "O86": [8.98, 8.61, 8.41], "O87": [11.08, 3.72, 3.33], "O88": [8.7, 2.96, 7.78], "O89": [1.09, 10.15, 2.43], "O90": [2.82, 9.36, 9.46], "Si91": [2.98, 1.28, 2.51], "Si92": [8.6, 2.3, 6.36], "Si93": [3.53, 7.18, 7.22], "Si94": [1.56, 8.88, 10.3], "Si95": [0.46, 10.25, 6.33], "Si96": [6.07, 2.03, 2.23], "Si97": [6.41, 0.03, 7.99], "Si98": [2.75, 6.85, 0.89], "Si99": [9.26, 7.24, 7.6], "Si100": [3.07, 1.34, 10.81], "Si101": [0.71, 7.64, 7.78], "Si102": [1.84, 4.31, 10.87], "Si103": [9.43, 6.55, 0.59], "Si104": [4.55, 4.57, 7.71], "Si105": [8.79, 6.67, 4.64], "Si106": [8.82, 10.08, 9.07], "Si107": [8.27, 9.43, 0.6], "Si108": [2.06, 10.32, 3.7], "C109": [3.58, 9.49, 0.17]}}, "gap_in_hse06_ev": 5.85, "gap_in_r2scan_ev": 4.68, "levels": [{"charges": "+3/+2", "above_valence_edge_in_hse06_ev": 0.97, "below_conduction_edge_in_hse06_ev": 4.88, "above_valence_edge_in_r2scan_ev": 0.18}, {"charges": "+2/+1", "above_valence_edge_in_hse06_ev": 4.63, "below_conduction_edge_in_hse06_ev": 1.22, "above_valence_edge_in_r2scan_ev": 3.8}, {"charges": "+1/0", "above_valence_edge_in_hse06_ev": 3.12, "below_conduction_edge_in_hse06_ev": 2.74, "above_valence_edge_in_r2scan_ev": 2.33, "notes_on_hse06": ["Here neither charge is the lowest anywhere in the gap."]}, {"charges": "0/−1", "above_valence_edge_in_hse06_ev": 3.19, "below_conduction_edge_in_hse06_ev": 2.66, "above_valence_edge_in_r2scan_ev": 2.24}, {"charges": "−1/−2", "above_valence_edge_in_hse06_ev": 4.04, "below_conduction_edge_in_hse06_ev": 1.81, "above_valence_edge_in_r2scan_ev": 3.23}, {"charges": "−2/−3", "above_valence_edge_in_hse06_ev": 5.28, "below_conduction_edge_in_hse06_ev": 0.58, "above_valence_edge_in_r2scan_ev": 4.24}, {"charges": "+2/0", "above_valence_edge_in_hse06_ev": 3.87, "below_conduction_edge_in_hse06_ev": 1.98, "above_valence_edge_in_r2scan_ev": 3.07}, {"charges": "+2/−1", "above_valence_edge_in_hse06_ev": 3.65, "below_conduction_edge_in_hse06_ev": 2.21, "above_valence_edge_in_r2scan_ev": 2.79}], "vertical_levels": [{"from_charge": "+3", "to_charge": "+2", "above_valence_edge_in_hse06_ev": 4.34, "below_conduction_edge_in_hse06_ev": 1.52}, {"from_charge": "+1", "to_charge": "+2", "above_valence_edge_in_hse06_ev": 0.36, "below_conduction_edge_in_hse06_ev": 5.49}, {"from_charge": "+1", "to_charge": "0", "above_valence_edge_in_hse06_ev": 4.86, "below_conduction_edge_in_hse06_ev": 0.99}, {"from_charge": "0", "to_charge": "+1", "above_valence_edge_in_hse06_ev": 0.95, "below_conduction_edge_in_hse06_ev": 4.91}, {"from_charge": "0", "to_charge": "−1", "above_valence_edge_in_hse06_ev": 5.9, "below_conduction_edge_in_hse06_ev": -0.05, "notes_on_hse06": ["Here it lies within the conduction band."]}, {"from_charge": "−1", "to_charge": "0", "above_valence_edge_in_hse06_ev": 1.07, "below_conduction_edge_in_hse06_ev": 4.78}, {"from_charge": "−1", "to_charge": "−2", "above_valence_edge_in_hse06_ev": 5.45, "below_conduction_edge_in_hse06_ev": 0.41}, {"from_charge": "−2", "to_charge": "−1", "above_valence_edge_in_hse06_ev": 2.34, "below_conduction_edge_in_hse06_ev": 3.51}, {"from_charge": "−3", "to_charge": "−2", "above_valence_edge_in_hse06_ev": 2.59, "below_conduction_edge_in_hse06_ev": 3.26}], "u_by_charge_in_hse06_ev": {"+2": 3.66, "+1": -1.51, "0": 0.08, "−1": 0.85, "−2": 1.23}, "states_in_hse06": [{"charge": "+3", "unpaired_electrons": 1, "carriers": "on or beside the defect", "lowest_of_the_charges_tried_at_fermi_levels": "below 0.97 eV", "formation_energy_in_r2scan_ev": -1.77, "correction_included_in_hse06_ev": 1.56, "bonds_of_the_added_C": "O at 1.19, O at 1.30 Å", "atoms_with_most_spin": [{"atom": "C109", "spin": 0.64}, {"atom": "O90", "spin": 0.18, "from_the_added_atom_angstrom": 1.2, "bonds": "C at 1.19, Hf at 2.50 Å"}, {"atom": "O30", "spin": 0.13, "from_the_added_atom_angstrom": 1.3, "bonds": "C at 1.30, Si at 1.70 Å"}], "unpaired_electrons_tried_in_either_method": [1], "starts": {"HSE06": 1, "r²SCAN": 17}, "largest_force_ev_per_angstrom": 0.042, "relaxed_positions_of_atoms_that_moved_over_0.15_angstrom": {"Hf1": [4.75, 9.43, 5.39], "Hf2": [11.27, 10.88, 1.57], "Hf3": [3.24, 10.5, 8.24], "Hf5": [11.06, 4.21, 5.25], "Hf8": [8.44, 4.01, 0.68], "Hf9": [5.61, 0.92, 4.75], "Hf10": [8.35, 10.53, 5.98], "Hf11": [10.96, 2.5, 1.54], "Hf12": [3.52, 7.05, 3.93], "Hf13": [0.26, 5.56, 2.44], "Hf14": [6.15, 4.47, 4.84], "Hf16": [9.17, 4.64, 8.7], "Hf17": [8.97, 1.19, 3.71], "O19": [5.14, 10.88, 8.67], "O20": [6.95, 2.59, 5.4], "O22": [10.22, 3.03, 11.19], "O23": [4.72, 1.44, 2.47], "O24": [4.3, 2.31, 5.06], "O26": [1.07, 10.72, 5.14], "O27": [1.12, 10.79, 7.76], "O28": [5.24, 7.95, 3.75], "O29": [9.04, 7.65, 5.97], "O30": [4.71, 6.82, 0.89], "O31": [2.35, 2.58, 10.67], "O32": [10.15, 11.0, 9.31], "O33": [10.24, 10.43, 6.52], "O34": [10.56, 6.7, 7.91], "O35": [2.4, 6.59, 2.15], "O37": [5.6, 4.57, 6.7], "O38": [0.46, 1.86, 8.42], "O39": [9.48, 2.92, 5.02], "O40": [3.23, 8.56, 8.27], "O42": [1.75, 6.5, 7.33], "O43": [6.68, 2.62, 0.76], "O44": [2.44, 2.62, 3.06], "O45": [0.63, 7.9, 9.27], "O46": [9.02, 2.65, 2.22], "O48": [8.15, 6.12, 7.97], "O49": [2.51, 0.75, 1.15], "O50": [6.07, 3.69, 2.98], "O51": [1.35, 5.28, 4.18], "O53": [10.72, 0.8, 2.88], "O54": [6.99, 1.23, 3.14], "O56": [11.42, 7.17, 0.71], "O57": [3.68, 10.74, 6.38], "O58": [3.79, 7.52, 5.96], "O59": [7.75, 5.6, 4.78], "O60": [9.73, 5.56, 10.47], "O61": [7.83, 3.85, 10.05], "O62": [3.18, 5.1, 11.18], "O63": [4.14, 6.08, 8.22], "O64": [8.72, 0.85, 5.88], "O65": [2.37, 7.82, -0.16], "O66": [6.27, 0.04, 6.46], "O67": [0.52, 8.59, 6.63], "O68": [2.82, 0.01, 3.61], "O69": [2.52, 0.15, 9.8], "O71": [11.43, 0.79, 0.4], "O72": [0.8, 9.71, 11.03], "O73": [2.93, 9.1, 4.11], "O74": [6.67, 1.39, 8.71], "O76": [7.8, 10.86, 8.06], "O77": [4.18, 5.18, 4.35], "O78": [1.08, 3.08, 5.64], "O79": [9.7, 5.58, 1.69], "O81": [10.35, 6.04, 4.34], "O82": [1.27, 4.57, 9.41], "O83": [10.85, 4.29, 7.34], "O84": [5.41, 10.7, 3.99], "O85": [8.9, 7.91, 0.34], "O87": [11.22, 3.73, 3.24], "O88": [8.5, 3.13, 7.56], "O89": [0.94, 10.02, 2.64], "O90": [6.98, 5.74, 12.19], "Si92": [8.38, 2.42, 6.17], "Si93": [3.25, 7.16, 7.47], "Si94": [1.07, 8.16, 10.78], "Si95": [0.31, 10.18, 6.44], "Si96": [6.1, 2.29, 2.22], "Si98": [3.05, 6.61, 0.65], "Si99": [9.1, 7.34, 7.54], "Si100": [3.16, 1.2, 10.9], "Si101": [0.49, 7.44, 7.74], "Si102": [1.94, 4.13, 10.78], "Si103": [9.84, 6.63, 0.44], "Si108": [1.94, 10.37, 3.84], "C109": [5.61, 5.93, 0.57]}}, {"charge": "+2", "unpaired_electrons": 0, "carriers": "on or beside the defect", "lowest_of_the_charges_tried_at_fermi_levels": "above 0.97 eV and below 3.65 eV", "formation_energy_in_r2scan_ev": -1.59, "correction_included_in_hse06_ev": 0.45, "bonds_of_the_added_C": "O at 1.12 Å", "other_minima": [{"uncorrected_energy_over_this_in_hse06_ev": 0.93, "unpaired_electrons": 0}], "unpaired_electrons_tried_in_either_method": [0, 2], "starts": {"HSE06": 2, "r²SCAN": 24}, "largest_force_ev_per_angstrom": 0.017, "relaxed_positions_of_atoms_that_moved_over_0.15_angstrom": {"Hf1": [4.77, 9.36, 5.48], "Hf2": [11.25, 10.8, 1.56], "Hf3": [3.32, 10.42, 8.39], "Hf5": [10.98, 4.12, 5.35], "Hf7": [6.94, 9.32, 3.42], "Hf8": [8.32, 3.83, 0.87], "Hf9": [5.56, 0.99, 4.91], "Hf11": [10.93, 2.42, 1.6], "Hf12": [3.66, 7.15, 3.58], "Hf13": [0.05, 5.51, 2.51], "Hf14": [5.99, 4.43, 4.76], "Hf16": [9.07, 4.55, 8.77], "Hf17": [8.96, 1.07, 3.8], "Hf18": [2.7, 3.73, 4.78], "O19": [5.22, 10.79, 8.78], "O20": [6.94, 2.61, 5.39], "O21": [8.07, 9.88, 10.41], "O22": [10.1, 2.98, 11.28], "O23": [4.68, 1.57, 2.45], "O24": [4.41, 2.6, 4.92], "O26": [1.19, 10.81, 5.12], "O27": [1.21, 10.8, 7.8], "O28": [5.38, 8.06, 3.84], "O29": [8.93, 7.74, 5.89], "O30": [4.12, 7.08, 1.64], "O31": [2.29, 2.61, 10.79], "O33": [10.43, 10.4, 6.52], "O34": [10.7, 6.77, 7.51], "O35": [1.8, 6.57, 2.25], "O37": [5.56, 4.59, 6.64], "O38": [0.47, 1.85, 8.53], "O39": [9.48, 2.71, 5.17], "O40": [3.27, 8.48, 8.37], "O42": [1.83, 6.47, 7.33], "O43": [6.73, 2.35, 0.77], "O45": [0.53, 7.92, 9.15], "O46": [8.98, 2.49, 2.3], "O48": [8.27, 6.08, 7.88], "O49": [2.46, 0.79, 1.22], "O50": [6.35, 3.72, 2.81], "O51": [1.13, 5.13, 4.28], "O52": [9.5, 10.01, 1.28], "O53": [10.69, 0.69, 2.9], "O54": [6.95, 1.15, 3.25], "O56": [11.15, 7.29, 0.63], "O57": [3.69, 10.62, 6.53], "O58": [3.93, 7.52, 6.01], "O59": [7.55, 5.64, 4.76], "O60": [9.89, 5.65, 10.22], "O62": [3.11, 5.11, 11.42], "O63": [4.17, 6.0, 8.27], "O64": [8.5, 0.69, 5.93], "O65": [2.13, 7.71, -0.15], "O66": [5.97, 0.42, 6.74], "O67": [0.83, 8.63, 6.53], "O69": [2.52, 0.16, 9.86], "O70": [3.03, 3.91, 7.03], "O71": [11.39, 0.74, 0.43], "O72": [0.76, 9.74, 10.92], "O74": [6.88, 1.18, 9.1], "O75": [4.85, 3.57, 8.98], "O77": [4.08, 5.24, 4.23], "O78": [1.01, 3.04, 5.75], "O79": [9.49, 5.52, 1.56], "O80": [8.31, 7.86, 3.45], "O81": [10.14, 5.96, 4.34], "O82": [1.31, 4.59, 9.48], "O83": [10.76, 4.22, 7.48], "O84": [5.47, 10.77, 4.14], "O85": [8.55, 7.74, 0.31], "O86": [9.06, 8.69, 8.27], "O88": [8.38, 2.98, 7.66], "O89": [1.05, 10.09, 2.6], "O90": [4.24, 9.78, 11.14], "Si91": [3.08, 1.3, 2.63], "Si92": [8.29, 2.3, 6.25], "Si93": [3.35, 7.13, 7.48], "Si94": [0.91, 8.14, 10.69], "Si96": [6.15, 2.22, 2.27], "Si97": [6.38, -0.05, 8.22], "Si98": [2.77, 6.65, 0.9], "Si99": [9.19, 7.32, 7.44], "Si100": [3.1, 1.22, 10.96], "Si101": [0.6, 7.46, 7.61], "Si102": [1.9, 4.17, 10.91], "Si103": [9.68, 6.6, 0.32], "Si104": [4.42, 4.49, 7.75], "Si105": [8.7, 6.76, 4.54], "Si108": [2.05, 10.41, 3.82], "C109": [4.17, 9.95, 1.0]}}, {"charge": "+1", "unpaired_electrons": 1, "carriers": "on or beside the defect", "formation_energy_in_r2scan_ev": 2.21, "correction_included_in_hse06_ev": 0.28, "bonds_of_the_added_C": "O at 1.16, Si at 1.93, Hf at 2.47 Å", "atoms_with_most_spin": [{"atom": "C109", "spin": 0.36}, {"atom": "O90", "spin": 0.33, "from_the_added_atom_angstrom": 1.2, "bonds": "C at 1.16 Å"}, {"atom": "Hf3", "spin": 0.1, "from_the_added_atom_angstrom": 2.5, "bonds": "O at 1.94, O at 2.04, O at 2.04, O at 2.17, O at 2.21, C at 2.47 Å"}, {"atom": "Si94", "spin": 0.1, "from_the_added_atom_angstrom": 1.9, "bonds": "O at 1.58, O at 1.59, O at 1.60, C at 1.93 Å"}], "unpaired_electrons_tried_in_either_method": [1], "starts": {"HSE06": 1, "r²SCAN": 23}, "largest_force_ev_per_angstrom": 0.039, "relaxed_positions_of_atoms_that_moved_over_0.15_angstrom": {"Hf10": [8.35, 10.47, 6.07], "O19": [5.03, 11.26, 8.43], "O20": [7.27, 2.71, 5.44], "O29": [9.08, 7.46, 6.09], "O31": [2.37, 2.69, 10.62], "O33": [10.31, 10.36, 6.38], "O34": [10.76, 7.2, 8.14], "O37": [5.6, 4.59, 6.64], "O40": [3.7, 8.77, 7.43], "O42": [1.86, 6.65, 7.29], "O45": [1.3, 8.51, 8.94], "O48": [8.41, 6.1, 8.23], "O62": [3.11, 5.17, 11.34], "O63": [4.23, 6.22, 8.14], "O65": [1.93, 7.71, 0.04], "O67": [0.8, 8.73, 6.39], "O72": [0.83, 10.07, 10.86], "O74": [6.63, 1.63, 8.54], "O75": [4.78, 3.86, 9.11], "O76": [7.71, 11.03, 8.1], "O86": [8.75, 8.84, 8.21], "O90": [4.47, 9.69, 10.84], "Si94": [1.79, 8.89, 10.42], "Si97": [6.34, 0.21, 7.92], "Si98": [2.84, 6.66, 0.89], "Si99": [9.21, 7.37, 7.68], "Si101": [0.73, 7.74, 7.64], "Si106": [8.74, 10.2, 9.1], "C109": [3.3, 9.74, -1.1]}}, {"charge": "0", "unpaired_electrons": 0, "carriers": "on or beside the defect", "formation_energy_in_r2scan_ev": 4.55, "bonds_of_the_added_C": "O at 1.25, Si at 1.85, Hf at 2.15 Å", "other_minima": [{"uncorrected_energy_over_this_in_hse06_ev": 0.25, "unpaired_electrons": 0}], "unpaired_electrons_tried_in_either_method": [0, 2], "starts": {"HSE06": 2, "r²SCAN": 26}, "largest_force_ev_per_angstrom": 0.044, "relaxed_positions_of_atoms_that_moved_over_0.15_angstrom": {"Hf2": [10.95, 11.03, 1.46], "O21": [7.88, 9.98, 10.34], "O23": [4.5, 1.67, 2.23], "O26": [1.25, 10.78, 5.02], "O52": [9.1, 10.44, 1.25], "O55": [6.78, 9.26, 1.43], "O66": [6.23, 0.38, 6.47], "O74": [6.95, 1.26, 8.87], "O79": [8.21, 5.74, 1.33], "O89": [0.08, 9.25, 2.39], "Si107": [8.09, 9.43, 0.52], "Si108": [2.23, 10.32, 3.83], "C109": [0.91, 10.16, 2.54]}}, {"charge": "−1", "unpaired_electrons": 1, "carriers": "on or beside the defect", "lowest_of_the_charges_tried_at_fermi_levels": "above 3.65 eV and below 4.04 eV", "formation_energy_in_r2scan_ev": 6.79, "correction_included_in_hse06_ev": 0.04, "bonds_of_the_added_C": "O at 1.36, Si at 1.79, Si at 1.84 Å", "atoms_with_most_spin": [{"atom": "C109", "spin": 0.69}, {"atom": "O49", "spin": 0.14, "from_the_added_atom_angstrom": 1.4, "bonds": "C at 1.36, Hf at 2.16, Hf at 2.24 Å"}], "unpaired_electrons_tried_in_either_method": [1, 3], "starts": {"HSE06": 1, "r²SCAN": 28}, "largest_force_ev_per_angstrom": 0.033, "relaxed_positions_of_atoms_that_moved_over_0.15_angstrom": {"Hf3": [3.21, 10.75, 7.96], "Hf6": [0.15, 0.19, 9.36], "Hf16": [9.61, 4.38, 9.25], "Hf18": [2.98, 3.72, 4.92], "O19": [5.03, 11.25, 8.46], "O20": [7.47, 2.68, 5.48], "O23": [4.66, 1.39, 2.48], "O24": [4.65, 2.49, 5.04], "O27": [1.06, 11.0, 7.49], "O29": [8.89, 7.34, 6.13], "O30": [4.15, 7.02, 1.41], "O31": [2.33, 3.08, 10.04], "O32": [10.06, 10.81, 9.04], "O34": [10.8, 6.92, 7.85], "O37": [5.66, 4.63, 6.54], "O38": [0.13, 1.95, 8.52], "O40": [3.83, 8.82, 7.26], "O41": [4.54, 1.71, 10.58], "O44": [2.53, 2.65, 3.33], "O45": [0.71, 8.26, 9.28], "O48": [8.57, 5.74, 8.23], "O49": [1.01, 1.22, 1.57], "O53": [10.41, 0.7, 2.94], "O55": [6.97, 9.63, 1.61], "O60": [9.87, 5.84, 10.54], "O62": [2.68, 5.59, 10.98], "O63": [4.44, 6.31, 8.04], "O65": [1.95, 8.19, 0.24], "O67": [0.92, 8.67, 6.57], "O69": [2.41, 0.6, 9.32], "O70": [3.19, 4.09, 7.18], "O71": [10.77, 0.89, 0.16], "O72": [0.85, 10.34, 10.73], "O74": [6.8, 1.44, 8.59], "O75": [5.09, 3.97, 9.06], "O78": [1.3, 2.94, 5.89], "O79": [8.26, 5.64, 1.55], "O82": [0.6, 4.69, 9.46], "O85": [8.62, 7.96, 0.39], "O86": [8.78, 8.51, 8.43], "O88": [8.89, 2.92, 7.91], "O90": [2.98, 9.56, 9.5], "Si92": [8.72, 2.31, 6.48], "Si94": [1.71, 9.04, 10.28], "Si95": [0.38, 10.15, 6.25], "Si99": [9.2, 7.1, 7.7], "Si100": [2.97, 1.6, 10.49], "Si102": [1.59, 4.42, 10.71], "Si103": [9.32, 6.56, 0.73], "Si104": [4.62, 4.72, 7.74], "Si106": [8.71, 9.98, 9.07], "C109": [2.21, 12.98, 0.88]}}, {"charge": "−2", "unpaired_electrons": 0, "carriers": "on or beside the defect", "lowest_of_the_charges_tried_at_fermi_levels": "above 4.04 eV and below 5.28 eV", "formation_energy_in_r2scan_ev": 10.01, "correction_included_in_hse06_ev": 0.4, "bonds_of_the_added_C": "O at 1.47, Si at 1.76, Si at 1.80 Å", "other_minima": [{"uncorrected_energy_over_this_in_hse06_ev": 0.19, "unpaired_electrons": 0}], "unpaired_electrons_tried_in_either_method": [0, 2], "starts": {"HSE06": 2, "r²SCAN": 31}, "largest_force_ev_per_angstrom": 0.019, "relaxed_positions_of_atoms_that_moved_over_0.15_angstrom": {"Hf2": [11.52, 11.24, 1.47], "Hf6": [0.2, 0.17, 9.33], "Hf16": [9.57, 4.37, 9.32], "Hf18": [2.97, 3.68, 4.88], "O20": [7.46, 2.7, 5.54], "O23": [4.64, 1.31, 2.45], "O24": [4.67, 2.49, 5.05], "O27": [1.1, 10.89, 7.5], "O29": [8.86, 7.31, 6.18], "O30": [4.15, 6.99, 1.38], "O31": [2.28, 3.02, 10.09], "O32": [10.08, 10.82, 9.01], "O34": [10.77, 6.89, 7.9], "O37": [5.65, 4.64, 6.56], "O38": [0.16, 1.89, 8.4], "O40": [3.76, 8.78, 7.25], "O41": [4.49, 1.66, 10.6], "O42": [1.96, 6.61, 7.47], "O44": [2.6, 2.63, 3.29], "O45": [0.83, 8.17, 9.21], "O48": [8.53, 5.74, 8.28], "O49": [0.94, 1.38, 1.77], "O52": [9.78, 10.3, 1.19], "O53": [10.33, 0.7, 2.88], "O55": [7.18, 9.81, 1.68], "O56": [10.64, 6.62, 1.68], "O60": [9.83, 5.88, 10.57], "O62": [2.66, 5.54, 10.99], "O65": [1.93, 8.15, 0.24], "O67": [0.85, 8.58, 6.5], "O69": [2.42, 0.58, 9.32], "O71": [10.94, 1.01, 0.1], "O72": [0.82, 10.27, 10.64], "O74": [6.78, 1.44, 8.61], "O75": [5.06, 3.95, 9.08], "O78": [1.3, 2.92, 5.87], "O79": [8.2, 5.67, 1.54], "O82": [0.56, 4.64, 9.48], "O85": [8.69, 8.04, 0.5], "O86": [8.78, 8.5, 8.46], "O88": [8.91, 2.91, 7.94], "O90": [3.06, 9.54, 9.55], "Si92": [8.72, 2.31, 6.51], "Si94": [1.74, 9.0, 10.25], "Si95": [0.38, 10.1, 6.25], "Si99": [9.18, 7.08, 7.74], "Si100": [2.9, 1.53, 10.6], "Si102": [1.56, 4.38, 10.73], "Si103": [9.3, 6.59, 0.76], "Si107": [8.43, 9.61, 0.71], "C109": [2.11, 12.73, 0.89]}}, {"charge": "−3", "unpaired_electrons": 1, "carriers": "on or beside the defect", "lowest_of_the_charges_tried_at_fermi_levels": "above 5.28 eV", "formation_energy_in_r2scan_ev": 14.26, "correction_included_in_hse06_ev": 1.01, "bonds_of_the_added_C": "Si at 1.76, Si at 1.79, Hf at 2.60 Å", "atoms_with_most_spin": [{"atom": "C109", "spin": 0.76}], "unpaired_electrons_tried_in_either_method": [1], "starts": {"HSE06": 1, "r²SCAN": 26}, "largest_force_ev_per_angstrom": 0.011, "relaxed_positions_of_atoms_that_moved_over_0.15_angstrom": {"Hf2": [11.62, 11.26, 1.51], "Hf3": [3.22, 10.75, 7.91], "Hf4": [6.25, 2.62, 9.9], "Hf5": [11.31, 4.09, 5.49], "Hf9": [4.88, 0.49, 4.55], "Hf11": [10.77, 2.46, 1.83], "Hf15": [1.27, 3.41, 7.95], "Hf16": [9.67, 4.35, 9.34], "Hf18": [3.0, 3.68, 4.85], "O19": [5.05, 11.23, 8.39], "O20": [7.51, 2.68, 5.49], "O22": [9.98, 3.28, 11.53], "O23": [4.51, 1.34, 2.49], "O24": [4.68, 2.49, 5.07], "O26": [1.03, 10.61, 4.9], "O27": [1.05, 10.96, 7.49], "O29": [8.82, 7.28, 6.2], "O30": [4.18, 6.98, 1.39], "O31": [2.37, 2.97, 10.17], "O33": [10.26, 10.05, 6.37], "O34": [10.82, 6.91, 7.82], "O36": [0.7, 4.14, 1.0], "O37": [5.69, 4.64, 6.54], "O38": [0.14, 1.93, 8.47], "O39": [9.94, 2.63, 5.38], "O40": [3.85, 8.81, 7.23], "O41": [4.62, 1.68, 10.37], "O44": [2.63, 2.73, 3.24], "O45": [0.79, 8.18, 9.24], "O46": [8.83, 2.72, 2.62], "O48": [8.62, 5.75, 8.34], "O49": [0.84, 1.27, 2.44], "O52": [9.9, 10.25, 1.09], "O53": [10.09, 0.62, 2.73], "O55": [7.29, 9.8, 1.66], "O56": [10.63, 6.59, 1.73], "O60": [9.95, 5.85, 10.59], "O61": [7.84, 3.84, 10.32], "O62": [2.7, 5.51, 11.02], "O63": [4.46, 6.32, 8.05], "O65": [2.0, 8.16, 0.18], "O66": [6.34, 0.08, 6.19], "O67": [0.92, 8.64, 6.54], "O69": [2.46, 0.63, 9.17], "O70": [3.24, 4.05, 7.25], "O71": [11.16, 1.08, 0.2], "O72": [0.86, 10.3, 10.63], "O74": [6.8, 1.47, 8.45], "O75": [5.21, 4.05, 9.09], "O78": [1.36, 2.94, 5.9], "O79": [8.18, 5.67, 1.49], "O80": [8.55, 7.8, 3.72], "O82": [0.64, 4.58, 9.55], "O83": [11.15, 4.35, 7.49], "O85": [8.73, 8.02, 0.46], "O86": [8.85, 8.53, 8.46], "O88": [8.94, 2.94, 7.92], "O89": [1.15, 10.01, 2.4], "O90": [3.03, 9.55, 9.45], "Si91": [2.55, 1.29, 2.43], "Si92": [8.76, 2.31, 6.5], "Si94": [1.76, 9.02, 10.23], "Si95": [0.34, 10.12, 6.26], "Si97": [6.37, 0.08, 7.8], "Si99": [9.22, 7.1, 7.76], "Si100": [3.05, 1.44, 10.51], "Si102": [1.63, 4.31, 10.8], "Si103": [9.33, 6.57, 0.76], "Si104": [4.66, 4.72, 7.76], "Si107": [8.53, 9.59, 0.67], "C109": [2.39, 12.38, 0.67]}}]}